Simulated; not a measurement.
{"formula": "InSiO3", "space_group": "P-31m", "property": "point defect", "of": {"defect": "N on O's site"}, "method": {"name": "r²SCAN supercell at one k-point, searched from several starting structures in PBEsol, corrected for its size, and set against HSE06's band edges", "program": "VASP 6.6.1, with our DFT code for the band edges and the permittivity, and pydefect 0.10.1 for the correction", "known_error": "Twenty-four acceptors' levels were 0.26 eV from measured ones on average, and mostly too deep; formation energies were 0.5 eV off for Schottky and Frenkel pairs, nearly all in halides, and a like calculation of neutral oxygen vacancies was 0.8 eV off."}, "notes": ["The remaining notes are on the crystal's structure and ground state.", "The gap in r²SCAN is typically 20 to 30% too narrow, by our tests."], "caution": "Some of these results are doubtful; see the notes after them.", "values": {"host_band_gap_eV": 4.35, "stable_charges": [0, -1], "transition_levels": [{"charges": "0/-1", "above_valence_band_eV": 2.06, "below_conduction_band_eV": 2.3}], "formation_energy_with_fermi_level_at_valence_band_top_eV": {"+1": 2.8, "0": 2.7, "-1": 4.75}, "formation_energy_with_fermi_level_in_mid_gap_eV": 2.58, "growth_for_these_energies": {"favours_the_defect": "most", "chemical_potentials_from_elements_at_0_K_eV": {"N": -1.03, "O": -3.16}, "in_equilibrium_with": ["the phases into which the crystal would decompose, in its place", "elemental In", "N₂ gas at 1000 K and 1 bar", "solid SiO₂ from the Materials Project", "solid In₂Si₂O₇ from the Materials Project"]}, "unpaired_electrons": {"0": 1, "-1": 0}, "capture_of_a_carrier": {"charge_before": 0, "captures": "electron", "zero_phonon_line_eV": 2.3, "relaxation_energy_eV": 1.16, "mean_phonon_energy_meV": 70, "huang_rhys_factor": 16.7, "classical_barrier_to_nonradiative_capture_eV": 0.28, "emission_peak_if_radiative_eV": 1.13, "emission_width_at_300_K_eV": 0.72}}, "structure": {"cell": {"a": 4.75, "c": 6.827}, "sites": [["In", "2e", 0, 0, 0.3007], ["Si", "2c", "1/3", "2/3", 0], ["O", "6k", 0.379, 0, 0.1437]], "relaxed_in": "r²SCAN", "starting_structure": "a calculated one from the Alexandria database"}, "ground_state": {"method": "r²SCAN", "program": "our DFT code", "energy_above_hull_meV_per_atom": 74, "magnetic_order": "none"}, "notes_on_the_results": {"notes": ["Charges from +1 to −1 were calculated, in a supercell of 80 atoms whose images lie 10.7 Å apart. There, at one mean-value k-point, away from Γ, VASP relaxed ten defect structures with PBEsol, and then, with r²SCAN, the best at each charge that the defect held. A relaxation stops, often at its first step in the second functional, once it is predicted to gain under 4 meV more in the first or 8 meV in the second, and that gain is counted. One that runs out of steps may have up to 50 meV left. The size correction (after Kumagai and Oba) uses a static permittivity of 7.6 to 9.2 by axis. Of two sites it is on the one that is lowest at a charge of −1, by 0.03 eV in PBEsol. Its other charges were started only there, and on another site its levels may differ.", "Aligned by the mean electrostatic potential, HSE06's valence-band top lies 0.51 eV below r²SCAN's, and its conduction-band bottom 0.25 eV above r²SCAN's, whose gap is 3.59 eV with the supercell's settings. Unless it is said below, a deep level stays put while those edges move, so its depth changes by that edge's shift.", "No positive state was found to be stable in the gap (though the crossing (+1/0) lies only 0.11 eV inside the valence band).", "At a charge of −1, it has 2 Si at 1.78 Å and 1 In at 2.05 Å, where O had 2 Si at 1.78 Å and 1 In at 2.10 Å. At a charge of 0, with one unpaired electron and 76% of the atoms' spin on one N, it has 2 Si at 1.83 Å and 1 In at 2.10 Å, where O had 2 Si at 1.78 Å and 1 In at 2.10 Å.", "These energies put the crystal 74 meV per atom above its competing phases of other formulas, so it is taken as level with them, which narrows the chemical potentials' range or fixes them.", "At a charge of 0 the defect can capture an electron from the conduction-band bottom, which frees 2.30 eV. The atoms then move, by 3.6 amu^½ Å in mass-weighted distance, and give 1.16 eV to phonons, so the emission peaks at 1.13 eV. Of that relaxation, 0.33 eV is the correction for the cell's size, mostly for the ions' polarisation beyond it. The motion and its forces are only those within the cell. By the forces that set off that motion, the phonons' mean energy is 70 meV, and so the Huang–Rhys factor is 17. That makes the band 0.67 eV wide at half its height in the cold, and 0.72 eV at 300 K. The two states' parabolas cross 0.28 eV up, which is the classical barrier to capture without light. Any error in HSE06's gap passes into these energies. Stiff modes rule the phonons' mean energy, so the Huang–Rhys factor is a lower bound. In our tests in GaN, this method's emission peaks were 0.15 to 0.9 eV too low.", "N₂ and O₂ are taken as no richer than at 1000 K and 1 bar, and all else is at 0 K. No growth is in equilibrium with so unstable a crystal. Its own atoms' chemical potentials are on average 0.07 eV higher than those that are used, and one element's may be many times that, which would shift the formation energies, but not the levels.", "Only the nearest neighbours are listed, so longer bonds may be left out. HSE06 often makes so wide a gap too narrow, by a few tenths of an eV or, in the widest, by over 2 eV, so levels may lie further from one edge or both than is given, and one just inside the true gap may be missed. The edges' error also passes into the formation energies of charged states, and of those with a shallow or localised carrier.", "The remaining notes are on the crystal's structure and ground state.", "The crystal's relaxation began in space group P-1 with 10 atoms in the primitive cell, and ended within 0.03 Å of the higher symmetry of space group P-31m."]}, "run_times": {"this_property": ["Our DFT code, r²SCAN single point, 2 runs (10 atoms): 4 s (75 k-points) and 8 s (288 k-points) on 4 vCPUs.", "Our DFT code, HSE06 single point with band energies (10 atoms, 45 k-points, bands at 5 k-points): 41 s on 16 vCPUs (AMD EPYC).", "Our DFT code, r²SCAN single point with band energies (10 atoms, 144 k-points, bands at 4 k-points): 11 s on 4 vCPUs (Intel Xeon 6975P-C).", "Our DFT code, r²SCAN DFPT Γ-point phonons, permittivity and Born charges with their ground state (10 atoms, 75 k-points, further k-points of its own for the field's response): 18 s on 16 vCPUs (AMD EPYC).", "pydefect, finite-size charge corrections, 11 runs: 2 to 3 s each on 4 vCPUs (AMD EPYC), summing to 30 s.", "Its runs, timed or not, include those on the perfect crystal, and any on an element, but not those behind its hull of competing phases."]}}